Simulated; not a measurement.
{"formula": "La6SnS5", "space_group": "C2/m", "property": "orbital make-up of the electronic states", "method": {"name": "r²SCAN+rVV10, with Löwdin's projections of the states", "program": "our DFT code", "known_error": "In our tests on 61 crystals, our DFT code and VASP agreed within 0.05 eV on a centre and 1 point on a share nine times in ten, but another choice of orbitals often changes a share by 10 to 60% of itself, and typically moves a centre by 0.1 eV, or by 0.3 for an early metal's d and 0.7 for a metal's p."}, "notes": ["Our DFT code projects the states on free atoms' orbitals, made orthogonal by Löwdin's method, and our own script averages over energy, so counts and shares are approximate.", "A shell's centre is the mean energy of the middle 80% of its filled states, over all its element's atoms, and its marks are the means around their 10% and 90% points. Its count includes its share of the bonds, so a formally empty shell has one too.", "Energies are from the Fermi level, and states are counted down to −12 eV, or −17 for La 5d, Sn 5s, Sn 5p and S 3p. A shell may have gaps between its marks, so its centre is a mean and needn't be a level. Weight in a distant band can pull a mark far out, and the centre too.", "Densities of states are of both spins, and are converged to about 5%, except beside narrow peaks and in dips. Those at the Fermi level are averaged over about 0.1 eV, so beside a steep edge they take in its tail.", "The rest of the states lies in shells that aren't named, such as most elements' outer s, or in no orbital, as between the atoms. Most metals' empty p shells aren't projected on, so their neighbours' counts and shares take in part of that weight.", "The d shell of La is wide enough to take in part of the neighbours' states, so its weight in the filled states and at the Fermi level can be too high.", "The f shell of La is empty in the free atom, so its count is mixed in from other states, and its weight in the filled states and at the Fermi level depends much on the projection.", "These states are calculated without spin–orbit coupling, which would split Sn 5p."], "values": {"filled_shells": {"La 5d": {"electrons_per_atom": 2.0, "centre_eV": null, "lower_mark_eV": null, "upper_mark_eV": -0.4}, "La 4f": {"electrons_per_atom": 0.2, "centre_eV": -2.27, "lower_mark_eV": -4.8, "upper_mark_eV": -0.2}, "Sn 5s": {"electrons_per_atom": 1.3, "centre_eV": -7.08, "lower_mark_eV": -7.2, "upper_mark_eV": -5.7}, "Sn 5p": {"electrons_per_atom": 2.9, "centre_eV": -1.48, "lower_mark_eV": -2.3, "upper_mark_eV": -0.9}, "S 3p": {"electrons_per_atom": 4.5, "centre_eV": -4.48, "lower_mark_eV": -5.2, "upper_mark_eV": -4.0}}, "states_at_the_fermi_level_per_eV_per_atom": 0.43, "mean_states_per_eV_per_atom_in_ranges_from_the_fermi_level": {"−1.5 to 0 eV": 0.38, "−0.3 to 0 eV": 0.42, "0 to 0.3 eV": 0.5, "0 to 1.5 eV": 0.82}, "shares_at_the_fermi_level_percent": {"La 5d": 69, "La 4f": 16, "S 3p": 5, "Sn 5p": 5, "the rest": 6}, "states_at_the_fermi_level_per_eV_per_atom_of_its_element": {"La 5d": 0.6, "La 4f": 0.13, "Sn 5s": 0.001, "Sn 5p": 0.24, "S 3p": 0.052}}, "structure": {"cell": {"a": 7.346, "b": 12.731, "c": 7.341, "beta": 109.54}, "sites": [["La", "4i", 0.2596, 0, 0.7424], ["La", "8j", 0.241, 0.3275, 0.7413], ["Sn", "2a", 0, 0, 0], ["S", "2d", 0, 0.5, 0.5], ["S", "4g", 0, 0.3326, 0], ["S", "4h", 0, 0.1618, 0.5]], "relaxed_in": "r²SCAN+rVV10", "starting_structure": "a calculated one from the Alexandria database"}, "ground_state": {"method": "r²SCAN+rVV10", "program": "our DFT code", "energy_above_hull_meV_per_atom": 31, "magnetic_order": "none"}, "notes_on_the_results": {"notes": ["Part of La 5d lies far down, among the s bands, which pull its lower mark down to −8.8 eV, and can pull its centre too, which comes out at −3.15 eV, so neither is given as a value.", "Within 1.5 eV of the Fermi level the density of states, per eV and atom and averaged over about 0.1 eV, is highest (2.08) at the upper end of that range. Within 1.5 eV of the Fermi level it is lowest (0.15) at −1.05 eV."]}, "run_times": {"this_property": ["Our DFT code, r²SCAN+rVV10 single point with density of states (12 atoms, 180 k-points, 1,210-point k-mesh for the density of states): 58 s on 16 vCPUs (AMD EPYC)."]}}